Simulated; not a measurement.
{"formula": "Fe3Co", "space_group": "P-1", "property": "orbital make-up of the electronic states", "method": {"name": "r²SCAN, with Löwdin's projections of the states", "program": "our DFT code", "known_error": "In our tests on 61 crystals, our DFT code and VASP agreed within 0.05 eV on a centre and 1 point on a share nine times in ten, but another choice of orbitals often changes a share by 10 to 60% of itself, and typically moves a centre by 0.1 eV, or by 0.3 for an early metal's d and 0.7 for a metal's p."}, "notes": ["Our DFT code projects the states on free atoms' orbitals, made orthogonal by Löwdin's method, and our own script averages over energy, so counts and shares are approximate.", "A shell's centre is the mean energy of the middle 80% of its filled states, over all its element's atoms, and its marks are the means around their 10% and 90% points. Its count includes its share of the bonds, so a formally empty shell has one too.", "Energies are from the Fermi level, and states are counted down to −12 eV. A shell may have gaps between its marks, so its centre is a mean and needn't be a level. Weight in a distant band can pull a mark far out, and the centre too.", "Densities of states are of both spins, and are converged to about 5%, except beside narrow peaks and in dips. Those at the Fermi level are averaged over about 0.1 eV, so beside a steep edge they take in its tail.", "The rest of the states lies in shells that aren't named, such as most elements' outer s, or in no orbital, as between the atoms. Most metals' empty p shells aren't projected on, so their neighbours' counts and shares take in part of that weight.", "The remaining notes are on the crystal's structure and ground state.", "r²SCAN puts the magnetic metals Cr, Fe and Co too low in energy beside many of their compounds, so one that has been made can seem unstable, most of all where that element is among its competing phases.", "r²SCAN can give a metal moments that are too large, or that the real one lacks, and can choose the wrong order."], "caution": "The crystal's structure or ground state is in some doubt; see the notes after the results.", "values": {"filled_shells": {"Fe 3d": {"electrons_per_atom": 6.8, "centre_eV": -2.53, "lower_mark_eV": -4.7, "upper_mark_eV": -0.9}, "Co 3d": {"electrons_per_atom": 7.8, "centre_eV": -2.68, "lower_mark_eV": -4.7, "upper_mark_eV": -1.2}}, "states_at_the_fermi_level_per_eV_per_atom": 0.32, "mean_states_per_eV_per_atom_in_ranges_from_the_fermi_level": {"−1.5 to 0 eV": 1.16, "−0.3 to 0 eV": 0.44, "0 to 0.3 eV": 0.32, "0 to 1.5 eV": 0.6}, "shares_at_the_fermi_level_percent": {"Fe 3d": 64, "Co 3d": 13, "the rest": 23}, "states_at_the_fermi_level_per_eV_per_atom_of_its_element": {"Fe 3d": 0.27, "Co 3d": 0.17}}, "structure": {"cell": {"a": 4.724, "b": 4.719, "c": 4.909, "alpha": 99.88, "beta": 99.96, "gamma": 117.31}, "sites": [["Fe", "2i", 0.0004, 0.2555, 0.1262], ["Fe", "2i", 0.4928, 0.2492, 0.8737], ["Fe", "2i", 0.4974, 0.751, 0.6255], ["Co", "2i", 0.0007, 0.7511, 0.3743]], "relaxed_in": "r²SCAN", "starting_structure": "a calculated one from the Alexandria database"}, "ground_state": {"method": "r²SCAN", "program": "our DFT code", "energy_above_hull_meV_per_atom": 16, "magnetic_order": "ferromagnetic"}, "notes_on_the_results": {"notes": ["Within 1.5 eV of the Fermi level the density of states, per eV and atom and averaged over about 0.1 eV, is highest (1.93) at the lower end of that range. Within 1.5 eV of the Fermi level it is lowest (0.30) at +0.05 eV.", "The remaining notes are on the crystal's structure and ground state.", "Another structure of this formula, one from the Materials Project in space group P4/mmm, lies 10 meV per atom below the crystal."]}, "run_times": {"this_property": ["Our DFT code, r²SCAN single point with density of states (8 atoms, 648 k-points, 3,584-point k-mesh for the density of states, spin-polarised): 2.8 min on 16 vCPUs (AMD EPYC)."]}}